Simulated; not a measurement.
{"material": "amorphous Sc₂O₃ on InSb", "family": "amorphous insulators on silicon, germanium and other cubic channels", "design": {"channel": "InSb", "host": "Sc", "guest": null, "share": 0.2, "nitrogen": 0}, "what": "one periodic stack of amorphous Sc₂O₃ and InSb(001), with two interfaces", "formula": "In48Sc74O123Sb40", "method": "A stack is periodic, with two abrupt interfaces on InSb(001), and has no native oxide, interlayer, hydrogen or fixed charge. Both of the channel's faces end in In. The insulator has just enough extra anions to take the electrons of the faces' cut bonds. The insulator was melted and quenched between the faces by the learned potential PET-MAD, with every mass set to 25 u, under restraints that keep the channel whole, its back bonds free of anions, the anions apart and the film unpolarised. Then r²SCAN relaxed it for up to about eight steps at one k-point, with the channel's inner planes held, and lined up the two sides by the potentials at their atoms. The insulator's edges are medians over 6 cells of the glass alone, which PET-MAD quenched and r²SCAN relaxed. They are from PBE0 with 1/ε∞ of exact exchange, in one snapshot of PET-MAD's zero-point and 300 K vibrations. The channel's edges are HSE06's at r²SCAN's lattice, with the valence edge raised as spin–orbit coupling raises r²SCAN's. The code is our DFT code, but for the channel's lattice and spin–orbit shift and the glass's ε∞, which are VASP's.", "check_against_measurements": {"summary": "This method failed its check, against internal photoemission from one group on 12 channels and photoemission from seven groups on silicon. Between channels, a change in the insulator's conduction edge over the channel's valence edge was 0.68 eV off (root mean square), where 0.5 was allowed and predicting no change gives 0.70. A change of insulator was 0.69 eV off for electrons, against 0.64, and 0.87 for holes, against 0.92. Without silica, both were about twice as far off as predicting no change. Against internal photoemission, the conduction edges of insulators other than silica lay 0.5 eV too low on silicon, on average, and 0.5 eV too high on germanium. Barriers for holes were 0.7 eV too high on average, and Al₂O₃'s and HfO₂'s on silicon 0.9 to 2.3 eV too high. Nine of the alloy channels weren't compared, SiGe among them. The channel's gap, which the barrier for electrons subtracts, is unchecked, as are the density, the permittivity and the bonds.", "properties": {}}, "caveats": ["The potential feels no long-range field, and it sets where the ions near the interface end up, and so the interface's dipole. Melting eight pairs again in r²SCAN moved their mean barriers by up to 0.7 eV, and the standard errors leave that out.", "A stack has a gap if r²SCAN gives it over 0.3 eV at its one k-point. The others are averaged in, and the mean is unsound if they are the majority.", "By our own rule, a cell is partly crystallised if its cations' strongest Bragg peak is over half a perfect crystal's. Glassy ones have 0.15 to 0.4 of it, and some lie between.", "The hybrid's gaps of these glasses can miss those of real films by about 2 eV either way. Silica's is 9.9 eV against a measured 8.9 (Afanas'ev and Stesmans, 2000)."], "caution": "Some of these results are doubtful; see the notes after them.", "this_stack": {"electron_barrier_ev": 3.464, "hole_barrier_ev": 2.296, "r2scan_gap_at_one_k_point_ev": 0.979}, "mean_of_all_stacks": {"electron_barrier_ev": 3.278, "hole_barrier_ev": 2.483, "percent_with_a_gap": 90.0}, "partly_crystallised": false, "strongest_bragg_peak_of_the_cations": 0.166, "mean_atom_of_the_channel_faces": {"bonds_to_insulator_anions": 2.062, "bonds_to_insulator_cations": 0.438, "bonds_along_the_face": 0.0, "share_with_under_four_bonds": 0.062}, "largest_force_left_ev_angstrom": 0.079, "quench_ps": 13.8, "structure_from_learned_potential": {"lattice_angstrom": [[13.113, 0.0, 0.0], [0.0, 13.113, 0.0], [0.0, 0.0, 34.49]], "sites_fractional": [["In", 0.0011, 0.9956, 0.4722], ["In", 0.2199, 0.2159, 0.4644], ["In", 0.9443, 0.4645, 0.4646], ["In", 0.2826, 0.7484, 0.4752], ["In", 0.4823, 0.9809, 0.4715], ["In", 0.7662, 0.271, 0.4924], ["In", 0.5417, 0.5258, 0.4824], ["In", 0.7221, 0.7336, 0.4755], ["Sb", 0.1152, 0.3755, 0.4279], ["Sb", 0.378, 0.1222, 0.4244], ["Sb", 0.128, 0.8566, 0.4313], ["Sb", 0.3902, 0.6112, 0.4291], ["Sb", 0.6285, 0.3669, 0.436], ["Sb", 0.863, 0.1287, 0.4346], ["Sb", 0.6221, 0.872, 0.4252], ["Sb", 0.8667, 0.6338, 0.4265], ["In", 0.9913, 0.2412, 0.3809], ["In", 0.2445, 0.992, 0.3818], ["In", 0.0025, 0.7495, 0.3797], ["In", 0.2519, 0.5013, 0.3809], ["In", 0.5046, 0.2535, 0.3812], ["In", 0.7499, 0.0015, 0.3813], ["In", 0.4961, 0.7476, 0.3793], ["In", 0.744, 0.4942, 0.3819], ["Sb", 0.125, 0.125, 0.3327], ["Sb", 0.375, 0.375, 0.3327], ["Sb", 0.125, 0.625, 0.3327], ["Sb", 0.375, 0.875, 0.3327], ["Sb", 0.625, 0.125, 0.3327], ["Sb", 0.875, 0.375, 0.3327], ["Sb", 0.625, 0.625, 0.3327], ["Sb", 0.875, 0.875, 0.3327], ["In", 0.0, 0.0, 0.2851], ["In", 0.25, 0.25, 0.2851], ["In", 0.0, 0.5, 0.2851], ["In", 0.25, 0.75, 0.2851], ["In", 0.5, 0.0, 0.2851], ["In", 0.75, 0.25, 0.2851], ["In", 0.5, 0.5, 0.2851], ["In", 0.75, 0.75, 0.2851], ["Sb", 0.125, 0.375, 0.2376], ["Sb", 0.375, 0.125, 0.2376], ["Sb", 0.125, 0.875, 0.2376], ["Sb", 0.375, 0.625, 0.2376], ["Sb", 0.625, 0.375, 0.2376], ["Sb", 0.875, 0.125, 0.2376], ["Sb", 0.625, 0.875, 0.2376], ["Sb", 0.875, 0.625, 0.2376], ["In", 0.0, 0.25, 0.1901], ["In", 0.25, 0.0, 0.1901], ["In", 0.0, 0.75, 0.1901], ["In", 0.25, 0.5, 0.1901], ["In", 0.5, 0.25, 0.1901], ["In", 0.75, 0.0, 0.1901], ["In", 0.5, 0.75, 0.1901], ["In", 0.75, 0.5, 0.1901], ["Sb", 0.125, 0.125, 0.1426], ["Sb", 0.375, 0.375, 0.1426], ["Sb", 0.125, 0.625, 0.1426], ["Sb", 0.375, 0.875, 0.1426], ["Sb", 0.625, 0.125, 0.1426], ["Sb", 0.875, 0.375, 0.1426], ["Sb", 0.625, 0.625, 0.1426], ["Sb", 0.875, 0.875, 0.1426], ["In", 0.0018, 0.0028, 0.0911], ["In", 0.2445, 0.2574, 0.0937], ["In", 0.0035, 0.4966, 0.0914], ["In", 0.253, 0.7483, 0.0954], ["In", 0.5039, 0.0001, 0.0932], ["In", 0.7571, 0.2463, 0.0916], ["In", 0.5082, 0.4965, 0.0914], ["In", 0.7516, 0.7482, 0.0941], ["Sb", 0.1373, 0.3858, 0.0366], ["Sb", 0.3731, 0.1299, 0.0506], ["Sb", 0.1445, 0.8822, 0.0473], ["Sb", 0.3841, 0.636, 0.0458], ["Sb", 0.6352, 0.369, 0.0401], ["Sb", 0.8878, 0.134, 0.0378], ["Sb", 0.6412, 0.8836, 0.0439], ["Sb", 0.8649, 0.614, 0.0444], ["In", 0.0448, 0.2316, 0.9888], ["In", 0.2677, 0.0076, 0.9954], ["In", 0.994, 0.7626, 0.0138], ["In", 0.2948, 0.4998, 0.9912], ["In", 0.4754, 0.2602, 0.9987], ["In", 0.7825, 0.9815, 0.9903], ["In", 0.4925, 0.7834, 0.9999], ["In", 0.762, 0.4844, 0.9849], ["Sc", 0.3914, 0.6413, 0.5695], ["O", 0.7177, 0.6436, 0.5789], ["O", 0.0925, 0.9199, 0.6173], ["O", 0.3885, 0.8606, 0.4843], ["O", 0.9483, 0.025, 0.7554], ["O", 0.3446, 0.7612, 0.6592], ["O", 0.1298, 0.4476, 0.754], ["O", 0.6292, 0.2131, 0.7849], ["O", 0.4695, 0.4676, 0.8808], ["O", 0.4123, 0.3968, 0.9793], ["O", 0.6602, 0.4079, 0.555], ["O", 0.5633, 0.5085, 0.7226], ["O", 0.8405, 0.702, 0.6757], ["O", 0.518, 0.9333, 0.6769], ["O", 0.8476, 0.1346, 0.7], ["O", 0.8066, 0.9571, 0.9278], ["O", 0.9993, 0.074, 0.8388], ["Sc", 0.2506, 0.2607, 0.5757], ["Sc", 0.7874, 0.8356, 0.6519], ["Sc", 0.6821, 0.4059, 0.8937], ["O", 0.5089, 0.0222, 0.7583], ["Sc", 0.5161, 0.8338, 0.8565], ["O", 0.8793, 0.9041, 0.8308], ["Sc", 0.5341, 0.6871, 0.7332], ["Sc", 0.6701, 0.2692, 0.5866], ["O", 0.1993, 0.4465, 0.6702], ["O", 0.5258, 0.6945, 0.9503], ["O", 0.7419, 0.1835, 0.5419], ["O", 0.0803, 0.6027, 0.8978], ["O", 0.6519, 0.786, 0.6293], ["O", 0.3565, 0.4945, 0.8135], ["O", 0.3762, 0.6295, 0.7222], ["O", 0.9737, 0.8086, 0.8874], ["Sc", 0.2963, 0.896, 0.8931], ["O", 0.459, 0.5333, 0.5334], ["O", 0.2784, 0.5873, 0.6155], ["Sc", 0.0363, 0.9281, 0.8543], ["Sc", 0.0022, 0.7524, 0.6914], ["O", 0.516, 0.6264, 0.7869], ["O", 0.9136, 0.287, 0.6145], ["O", 0.7294, 0.1531, 0.6228], ["Sc", 0.1885, 0.1659, 0.6595], ["Sc", 0.5141, 0.4411, 0.5769], ["O", 0.5922, 0.0582, 0.9131], ["Sc", 0.3976, 0.6045, 0.6639], ["O", 0.8897, 0.5062, 0.5864], ["O", 0.1302, 0.6384, 0.8102], ["Sc", 0.6757, 0.4471, 0.7627], ["O", 0.664, 0.7645, 0.7224], ["O", 0.1218, 0.8524, 0.7075], ["Sc", 0.6487, 0.6676, 0.9092], ["O", 0.2332, 0.252, 0.8061], ["Sc", 0.3832, 0.8694, 0.5445], ["Sc", 0.482, 0.8178, 0.6374], ["Sc", 0.6957, 0.7977, 0.5722], ["O", 0.5208, 0.6802, 0.8737], ["O", 0.8067, 0.6762, 0.911], ["O", 0.4926, 0.824, 0.7524], ["Sc", 0.6029, 0.911, 0.727], ["Sc", 0.6944, 0.984, 0.8832], ["O", 0.8474, 0.2026, 0.7839], ["Sc", 0.3783, 0.0133, 0.6814], ["Sc", 0.4341, 0.5084, 0.761], ["Sc", 0.9478, 0.8914, 0.9372], ["O", 0.5489, 0.4261, 0.796], ["O", 0.0172, 0.7365, 0.9544], ["O", 0.7252, 0.5254, 0.6543], ["O", 0.0336, 0.2403, 0.9273], ["O", 0.0719, 0.8726, 0.7986], ["O", 0.5362, 0.2036, 0.579], ["Sc", 0.5406, 0.2072, 0.9051], ["O", 0.2351, 0.0221, 0.6588], ["Sc", 0.1387, 0.1056, 0.9206], ["O", 0.8444, 0.8352, 0.7466], ["Sc", 0.2262, 0.1639, 0.7525], ["O", 0.5826, 0.9604, 0.8384], ["O", 0.3696, 0.8633, 0.8343], ["O", 0.9121, 0.8893, 0.9935], ["Sc", 0.2738, 0.7644, 0.7122], ["O", 0.6777, 0.8183, 0.8798], ["O", 0.0186, 0.9818, 0.533], ["O", 0.3464, 0.1464, 0.7111], ["O", 0.7558, 0.5743, 0.7674], ["O", 0.3083, 0.6604, 0.8656], ["Sc", 0.2379, 0.7496, 0.8242], ["O", 0.6231, 0.1363, 0.7058], ["O", 0.5261, 0.6831, 0.67], ["Sc", 0.8913, 0.1625, 0.6423], ["O", 0.2984, 0.2626, 0.6384], ["Sc", 0.4963, 0.4694, 0.9384], ["O", 0.9701, 0.5026, 0.796], ["O", 0.1439, 0.6514, 0.705], ["O", 0.4579, 0.1619, 0.9522], ["Sc", 0.2356, 0.9697, 0.6043], ["O", 0.826, 0.8655, 0.5947], ["O", 0.3906, 0.9408, 0.6051], ["Sc", 0.3936, 0.6959, 0.9162], ["Sc", 0.6334, 0.6281, 0.6311], ["O", 0.3387, 0.3915, 0.7481], ["Sc", 0.5137, 0.2886, 0.8182], ["Sc", 0.0886, 0.1982, 0.8327], ["O", 0.4756, 0.7679, 0.5781], ["O", 0.9628, 0.6842, 0.7433], ["O", 0.1701, 0.8389, 0.8657], ["O", 0.0357, 0.1288, 0.6646], ["Sc", 0.9681, 0.9318, 0.5852], ["Sc", 0.8286, 0.7823, 0.867], ["Sc", 0.7395, 0.2026, 0.7354], ["Sc", 0.9402, 0.3506, 0.898], ["Sc", 0.323, 0.1477, 0.831], ["O", 0.9336, 0.9005, 0.6747], ["O", 0.4993, 0.5663, 0.6085], ["O", 0.0026, 0.4734, 0.6556], ["O", 0.4374, 0.2062, 0.8627], ["O", 0.9584, 0.3183, 0.7255], ["Sc", 0.8403, 0.9737, 0.7207], ["O", 0.2671, 0.7788, 0.9297], ["O", 0.3189, 0.921, 0.7211], ["O", 0.3469, 0.5522, 0.9343], ["Sc", 0.8744, 0.051, 0.8061], ["O", 0.6323, 0.9877, 0.5958], ["Sc", 0.2402, 0.403, 0.7938], ["Sc", 0.2826, 0.4353, 0.6208], ["O", 0.2683, 0.0384, 0.788], ["O", 0.4782, 0.1083, 0.6419], ["Sc", 0.9444, 0.3409, 0.7841], ["O", 0.6829, 0.5372, 0.8579], ["Sc", 0.4894, 0.1763, 0.7348], ["O", 0.2475, 0.9529, 0.5459], ["Sc", 0.0627, 0.5278, 0.8462], ["Sc", 0.0818, 0.3857, 0.704], ["Sc", 0.4993, 0.0526, 0.5834], ["Sc", 0.8281, 0.5415, 0.8209], ["O", 0.2004, 0.1293, 0.8678], ["O", 0.6538, 0.5235, 0.9387], ["O", 0.1782, 0.264, 0.7058], ["O", 0.2938, 0.0135, 0.931], ["Sc", 0.9941, 0.1574, 0.7291], ["O", 0.3059, 0.7256, 0.5344], ["O", 0.7287, 0.8339, 0.5192], ["Sc", 0.3884, 0.9161, 0.775], ["O", 0.7901, 0.3899, 0.8026], ["O", 0.7278, 0.0119, 0.7613], ["Sc", 0.6243, 0.0579, 0.7984], ["Sc", 0.763, 0.5186, 0.5483], ["O", 0.014, 0.6707, 0.6419], ["O", 0.1322, 0.0625, 0.7253], ["O", 0.2608, 0.8023, 0.7708], ["Sc", 0.0744, 0.5908, 0.7605], ["Sc", 0.7594, 0.0586, 0.5774], ["Sc", 0.9963, 0.3993, 0.6029], ["O", 0.8496, 0.4069, 0.506], ["Sc", 0.1585, 0.0676, 0.5337], ["O", 0.4198, 0.2046, 0.7857], ["O", 0.993, 0.3147, 0.8433], ["Sc", 0.6265, 0.0574, 0.6571], ["O", 0.4838, 0.2934, 0.6921], ["Sc", 0.4606, 0.2598, 0.6315], ["Sc", 0.3148, 0.5109, 0.87], ["O", 0.3826, 0.3582, 0.5827], ["O", 0.5839, 0.3555, 0.625], ["O", 0.9005, 0.0596, 0.5985], ["Sc", 0.328, 0.3416, 0.6955], ["O", 0.6834, 0.5895, 0.499], ["O", 0.6243, 0.2899, 0.8593], ["O", 0.5798, 0.3389, 0.932], ["O", 0.0573, 0.9794, 0.9144], ["Sc", 0.1348, 0.5857, 0.6537], ["Sc", 0.4568, 0.0083, 0.9411], ["O", 0.8023, 0.3114, 0.8864], ["O", 0.4802, 0.9934, 0.5311], ["O", 0.2402, 0.2068, 0.5234], ["O", 0.4468, 0.8733, 0.9057], ["O", 0.1513, 0.3708, 0.5892], ["O", 0.1263, 0.0927, 0.4769], ["O", 0.9215, 0.5022, 0.8727], ["O", 0.1906, 0.1207, 0.5919], ["O", 0.8883, 0.463, 0.9477], ["Sc", 0.7568, 0.2511, 0.8314], ["Sc", 0.7932, 0.6936, 0.7332], ["Sc", 0.0773, 0.9713, 0.6742], ["Sc", 0.6016, 0.4074, 0.6814], ["Sc", 0.9322, 0.5946, 0.9211], ["Sc", 0.5364, 0.5544, 0.8366], ["O", 0.1868, 0.4416, 0.8498], ["O", 0.1558, 0.1187, 0.9781], ["O", 0.7004, 0.3462, 0.7191], ["O", 0.3978, 0.4475, 0.6604], ["O", 0.0641, 0.214, 0.7762], ["Sc", 0.8777, 0.5706, 0.6413], ["O", 0.4253, 0.927, 0.9876], ["Sc", 0.1223, 0.7407, 0.9112], ["O", 0.7453, 0.0914, 0.8415], ["Sc", 0.938, 0.8011, 0.7886], ["Sc", 0.1653, 0.9331, 0.7581], ["O", 0.7216, 0.9493, 0.6814], ["O", 0.8644, 0.6952, 0.8225]]}, "structure_after_r2scan": {"lattice_angstrom": [[13.113, 0.0, 0.0], [0.0, 13.113, 0.0], [0.0, 0.0, 34.49]], "sites_fractional": [["In", 0.9957, 0.9964, 0.474], ["In", 0.2145, 0.2152, 0.4677], ["In", 0.9397, 0.462, 0.4679], ["In", 0.2737, 0.7476, 0.4757], ["In", 0.4728, 0.9792, 0.4756], ["In", 0.7548, 0.2711, 0.4938], ["In", 0.5331, 0.5291, 0.4854], ["In", 0.7191, 0.7308, 0.4774], ["Sb", 0.1106, 0.3737, 0.4298], ["Sb", 0.374, 0.1228, 0.4269], ["Sb", 0.1219, 0.8582, 0.4318], ["Sb", 0.3866, 0.6128, 0.4296], ["Sb", 0.6214, 0.3702, 0.4376], ["Sb", 0.8586, 0.1295, 0.4359], ["Sb", 0.6175, 0.8728, 0.4288], ["Sb", 0.8648, 0.6315, 0.4284], ["In", 0.9895, 0.24, 0.3818], ["In", 0.2435, 0.9919, 0.3825], ["In", 0.0001, 0.7471, 0.3801], ["In", 0.2493, 0.4991, 0.3818], ["In", 0.5024, 0.2519, 0.3821], ["In", 0.7471, 0.9992, 0.3826], ["In", 0.4959, 0.7482, 0.3803], ["In", 0.742, 0.4925, 0.3829], ["Sb", 0.125, 0.125, 0.3327], ["Sb", 0.375, 0.375, 0.3327], ["Sb", 0.125, 0.625, 0.3327], ["Sb", 0.375, 0.875, 0.3327], ["Sb", 0.625, 0.125, 0.3327], ["Sb", 0.875, 0.375, 0.3327], ["Sb", 0.625, 0.625, 0.3327], ["Sb", 0.875, 0.875, 0.3327], ["In", 0.0, 0.0, 0.2851], ["In", 0.25, 0.25, 0.2851], ["In", 0.0, 0.5, 0.2851], ["In", 0.25, 0.75, 0.2851], ["In", 0.5, 0.0, 0.2851], ["In", 0.75, 0.25, 0.2851], ["In", 0.5, 0.5, 0.2851], ["In", 0.75, 0.75, 0.2851], ["Sb", 0.125, 0.375, 0.2376], ["Sb", 0.375, 0.125, 0.2376], ["Sb", 0.125, 0.875, 0.2376], ["Sb", 0.375, 0.625, 0.2376], ["Sb", 0.625, 0.375, 0.2376], ["Sb", 0.875, 0.125, 0.2376], ["Sb", 0.625, 0.875, 0.2376], ["Sb", 0.875, 0.625, 0.2376], ["In", 0.0, 0.25, 0.1901], ["In", 0.25, 0.0, 0.1901], ["In", 0.0, 0.75, 0.1901], ["In", 0.25, 0.5, 0.1901], ["In", 0.5, 0.25, 0.1901], ["In", 0.75, 0.0, 0.1901], ["In", 0.5, 0.75, 0.1901], ["In", 0.75, 0.5, 0.1901], ["Sb", 0.125, 0.125, 0.1426], ["Sb", 0.375, 0.375, 0.1426], ["Sb", 0.125, 0.625, 0.1426], ["Sb", 0.375, 0.875, 0.1426], ["Sb", 0.625, 0.125, 0.1426], ["Sb", 0.875, 0.375, 0.1426], ["Sb", 0.625, 0.625, 0.1426], ["Sb", 0.875, 0.875, 0.1426], ["In", 0.9987, 0.0042, 0.0912], ["In", 0.2447, 0.2571, 0.0932], ["In", 0.9994, 0.4988, 0.0918], ["In", 0.2504, 0.7506, 0.0961], ["In", 0.4992, 0.0038, 0.0934], ["In", 0.754, 0.2486, 0.092], ["In", 0.5054, 0.4977, 0.0919], ["In", 0.7492, 0.7501, 0.0943], ["Sb", 0.1309, 0.3859, 0.0386], ["Sb", 0.3744, 0.1336, 0.0491], ["Sb", 0.1409, 0.8828, 0.0479], ["Sb", 0.3803, 0.6371, 0.0477], ["Sb", 0.6303, 0.3698, 0.0415], ["Sb", 0.8797, 0.1328, 0.0392], ["Sb", 0.6333, 0.8825, 0.0454], ["Sb", 0.8579, 0.6129, 0.0456], ["In", 0.0354, 0.2319, 0.9917], ["In", 0.2609, 0.0106, 0.9967], ["In", 0.9873, 0.7621, 0.0166], ["In", 0.2842, 0.5021, 0.995], ["In", 0.479, 0.2654, 0.9952], ["In", 0.7743, 0.9779, 0.9933], ["In", 0.4845, 0.7832, 0.0008], ["In", 0.7501, 0.4867, 0.9866], ["Sc", 0.3707, 0.638, 0.5713], ["O", 0.7171, 0.6305, 0.5854], ["O", 0.0736, 0.9166, 0.62], ["O", 0.3827, 0.8555, 0.4871], ["O", 0.9361, 0.0227, 0.7595], ["O", 0.3288, 0.7616, 0.6625], ["O", 0.1127, 0.4493, 0.7574], ["O", 0.6175, 0.2137, 0.7904], ["O", 0.4553, 0.4697, 0.8851], ["O", 0.4022, 0.4011, 0.9844], ["O", 0.6447, 0.4073, 0.5574], ["O", 0.5487, 0.5079, 0.7259], ["O", 0.8249, 0.6986, 0.6799], ["O", 0.5044, 0.9308, 0.6795], ["O", 0.8339, 0.1327, 0.7041], ["O", 0.7946, 0.9521, 0.932], ["O", 0.9848, 0.0758, 0.8427], ["Sc", 0.2353, 0.2583, 0.5798], ["Sc", 0.7711, 0.8317, 0.6568], ["Sc", 0.6621, 0.4071, 0.8967], ["O", 0.4951, 0.0204, 0.7622], ["Sc", 0.502, 0.8326, 0.8582], ["O", 0.8642, 0.9066, 0.8357], ["Sc", 0.5186, 0.686, 0.7352], ["Sc", 0.6515, 0.2715, 0.5896], ["O", 0.1819, 0.446, 0.6727], ["O", 0.512, 0.6908, 0.9522], ["O", 0.7272, 0.1894, 0.5442], ["O", 0.0663, 0.6031, 0.9005], ["O", 0.6378, 0.7832, 0.6288], ["O", 0.3446, 0.4944, 0.8173], ["O", 0.3609, 0.6294, 0.7247], ["O", 0.9615, 0.8096, 0.8913], ["Sc", 0.2825, 0.8974, 0.8951], ["O", 0.4453, 0.5325, 0.535], ["O", 0.26, 0.5872, 0.6177], ["Sc", 0.0212, 0.9303, 0.8576], ["Sc", 0.9861, 0.7498, 0.6939], ["O", 0.4995, 0.6269, 0.7894], ["O", 0.9058, 0.2802, 0.6187], ["O", 0.715, 0.1591, 0.6262], ["Sc", 0.1768, 0.1622, 0.6659], ["Sc", 0.4972, 0.44, 0.579], ["O", 0.5818, 0.0562, 0.9161], ["Sc", 0.3798, 0.6063, 0.6661], ["O", 0.877, 0.4975, 0.5891], ["O", 0.1138, 0.64, 0.8128], ["Sc", 0.6611, 0.4468, 0.766], ["O", 0.6478, 0.7635, 0.7233], ["O", 0.1062, 0.8518, 0.7108], ["Sc", 0.6357, 0.6653, 0.9097], ["O", 0.2191, 0.2532, 0.8097], ["Sc", 0.3664, 0.866, 0.5467], ["Sc", 0.4683, 0.8157, 0.6397], ["Sc", 0.7073, 0.7806, 0.5752], ["O", 0.5032, 0.6812, 0.8756], ["O", 0.7937, 0.6754, 0.915], ["O", 0.479, 0.8228, 0.7557], ["Sc", 0.5864, 0.9099, 0.7293], ["Sc", 0.6834, 0.9817, 0.8855], ["O", 0.834, 0.2048, 0.7883], ["Sc", 0.3617, 0.0059, 0.6803], ["Sc", 0.419, 0.5089, 0.7634], ["Sc", 0.9381, 0.8903, 0.9409], ["O", 0.5347, 0.4261, 0.7994], ["O", 0.0057, 0.7368, 0.9574], ["O", 0.7058, 0.5213, 0.6586], ["O", 0.0211, 0.2418, 0.9308], ["O", 0.0572, 0.8727, 0.8025], ["O", 0.5193, 0.2021, 0.5826], ["Sc", 0.5283, 0.2034, 0.9061], ["O", 0.215, 0.016, 0.6615], ["Sc", 0.1272, 0.1066, 0.9234], ["O", 0.818, 0.8377, 0.7536], ["Sc", 0.2128, 0.1649, 0.7556], ["O", 0.5733, 0.9583, 0.8419], ["O", 0.3557, 0.8638, 0.8368], ["O", 0.9064, 0.8913, 0.9983], ["Sc", 0.2562, 0.7658, 0.7148], ["O", 0.664, 0.8149, 0.8833], ["O", 0.0066, 0.9849, 0.5351], ["O", 0.3255, 0.14, 0.7116], ["O", 0.7394, 0.5759, 0.7717], ["O", 0.2884, 0.6615, 0.8691], ["Sc", 0.2206, 0.7517, 0.8266], ["O", 0.607, 0.1346, 0.7096], ["O", 0.5105, 0.6816, 0.672], ["Sc", 0.877, 0.1571, 0.6459], ["O", 0.2816, 0.2614, 0.642], ["Sc", 0.4809, 0.4739, 0.942], ["O", 0.9534, 0.5044, 0.7991], ["O", 0.1231, 0.6504, 0.7073], ["O", 0.4419, 0.1602, 0.9527], ["Sc", 0.2175, 0.966, 0.607], ["O", 0.8278, 0.8423, 0.6011], ["O", 0.3741, 0.9438, 0.6117], ["Sc", 0.3787, 0.6979, 0.9182], ["Sc", 0.6166, 0.6241, 0.6337], ["O", 0.3221, 0.3936, 0.7511], ["Sc", 0.4991, 0.2858, 0.819], ["Sc", 0.0744, 0.1997, 0.8362], ["O", 0.4457, 0.7659, 0.5825], ["O", 0.9449, 0.69, 0.7473], ["O", 0.1558, 0.8407, 0.8689], ["O", 0.0215, 0.1257, 0.6684], ["Sc", 0.9531, 0.9269, 0.5865], ["Sc", 0.8163, 0.7826, 0.8714], ["Sc", 0.7242, 0.1981, 0.7394], ["Sc", 0.924, 0.352, 0.9009], ["Sc", 0.3077, 0.145, 0.8326], ["O", 0.9164, 0.8967, 0.6805], ["O", 0.4825, 0.5659, 0.6102], ["O", 0.9851, 0.4736, 0.659], ["O", 0.4286, 0.1936, 0.8627], ["O", 0.944, 0.317, 0.7296], ["Sc", 0.8257, 0.973, 0.725], ["O", 0.2539, 0.7817, 0.933], ["O", 0.3056, 0.919, 0.723], ["O", 0.3313, 0.5532, 0.9381], ["Sc", 0.859, 0.0536, 0.8097], ["O", 0.6187, 0.9939, 0.6003], ["Sc", 0.2248, 0.4042, 0.7967], ["Sc", 0.2652, 0.4355, 0.6231], ["O", 0.253, 0.0379, 0.7906], ["O", 0.4647, 0.1086, 0.6464], ["Sc", 0.9286, 0.3413, 0.7877], ["O", 0.6652, 0.5413, 0.8625], ["Sc", 0.468, 0.1716, 0.7347], ["O", 0.2333, 0.9484, 0.5489], ["Sc", 0.0475, 0.5301, 0.849], ["Sc", 0.0654, 0.387, 0.7074], ["Sc", 0.4827, 0.0517, 0.5877], ["Sc", 0.8127, 0.5426, 0.8244], ["O", 0.1875, 0.1282, 0.8706], ["O", 0.6396, 0.5215, 0.9422], ["O", 0.1629, 0.2659, 0.7101], ["O", 0.2815, 0.0136, 0.9337], ["Sc", 0.9804, 0.1564, 0.7326], ["O", 0.2883, 0.7227, 0.5347], ["O", 0.7351, 0.8254, 0.5228], ["Sc", 0.3729, 0.9154, 0.7768], ["O", 0.774, 0.3917, 0.8063], ["O", 0.7186, 0.0239, 0.7655], ["Sc", 0.6089, 0.0585, 0.8019], ["Sc", 0.7541, 0.5105, 0.5503], ["O", 0.995, 0.6687, 0.6437], ["O", 0.1192, 0.0641, 0.728], ["O", 0.2448, 0.804, 0.7734], ["Sc", 0.0554, 0.5922, 0.7636], ["Sc", 0.7407, 0.0673, 0.5802], ["Sc", 0.9837, 0.3955, 0.6069], ["O", 0.839, 0.4062, 0.5079], ["Sc", 0.1479, 0.0668, 0.5363], ["O", 0.4021, 0.2055, 0.7855], ["O", 0.9779, 0.316, 0.8468], ["Sc", 0.6139, 0.0579, 0.6602], ["O", 0.4652, 0.2935, 0.6949], ["Sc", 0.4438, 0.2596, 0.6353], ["Sc", 0.2988, 0.5117, 0.873], ["O", 0.3656, 0.3579, 0.5861], ["O", 0.5662, 0.3566, 0.6278], ["O", 0.8777, 0.049, 0.6027], ["Sc", 0.3097, 0.3466, 0.6981], ["O", 0.6734, 0.5918, 0.5035], ["O", 0.6052, 0.2934, 0.8628], ["O", 0.5609, 0.3349, 0.9371], ["O", 0.0446, 0.9812, 0.9181], ["Sc", 0.1154, 0.5846, 0.6558], ["Sc", 0.4463, 0.0061, 0.9423], ["O", 0.7842, 0.3159, 0.8897], ["O", 0.4638, 0.991, 0.5353], ["O", 0.2269, 0.2075, 0.5268], ["O", 0.433, 0.872, 0.9079], ["O", 0.1368, 0.3699, 0.5927], ["O", 0.1225, 0.0901, 0.4787], ["O", 0.907, 0.5026, 0.876], ["O", 0.1781, 0.1162, 0.5941], ["O", 0.8769, 0.4624, 0.951], ["Sc", 0.7395, 0.2528, 0.8349], ["Sc", 0.7768, 0.6947, 0.7372], ["Sc", 0.0599, 0.9688, 0.6765], ["Sc", 0.5897, 0.4075, 0.6845], ["Sc", 0.9198, 0.5944, 0.924], ["Sc", 0.5182, 0.5542, 0.8391], ["O", 0.1717, 0.4438, 0.8524], ["O", 0.147, 0.121, 0.9813], ["O", 0.6833, 0.343, 0.7232], ["O", 0.3798, 0.4496, 0.6632], ["O", 0.0503, 0.2126, 0.7798], ["Sc", 0.8598, 0.5699, 0.6423], ["O", 0.4186, 0.927, 0.9898], ["Sc", 0.1105, 0.741, 0.9135], ["O", 0.7307, 0.0936, 0.8459], ["Sc", 0.9209, 0.8034, 0.7923], ["Sc", 0.1474, 0.9342, 0.7609], ["O", 0.7068, 0.9494, 0.6852], ["O", 0.8525, 0.6955, 0.8271]]}, "definitions": "The barrier for holes is the channel's valence edge less the insulator's, and that for electrons is the insulator's conduction edge less the channel's. By our own rule, the glass's valence edge passes over one filled level for every 20 anions, which in oxides usually puts it 0.2 to 0.7 eV under the highest, and with nitrogen can put it further. Its conduction edge passes over up to as many empty levels that are spread over fewer than ten atoms.", "notes_on_the_results": {"caveats": ["The channel has next to no gap in this calculation, and any that the real one has would lower the barrier for electrons."]}, "run_times": ["r²SCAN and HSE06 on the channel's crystal in our DFT code (8 atoms): 59 s on 16 vCPUs (AMD EPYC).", "melt, quench and vibrations of the glass with PET-MAD, 6 runs (105 atoms): 959 to 2,937 s each on 4 vCPUs (AMD EPYC, Intel Xeon).", "r²SCAN relaxation of the glass in our DFT code, 6 runs (105 atoms): 75 to 466 s each on 16 vCPUs (AMD EPYC, Intel Xeon).", "levels of the glass in our DFT code, once with HSE06 and twice with dielectric-dependent PBE0, 6 runs (105 atoms): 253 to 497 s each on 16 vCPUs (AMD EPYC).", "melt and quench of the insulator on the channel with PET-MAD, 10 runs (285 atoms): 761 to 2,322 s each on 16 vCPUs (AMD EPYC, Intel Xeon).", "r²SCAN relaxation of the stack in our DFT code, 10 runs (285 atoms): 417 to 1,262 s each on 16 vCPUs (AMD EPYC, Intel Xeon)."]}